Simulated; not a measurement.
{"formula": "BaSr2IrO5", "space_group": "Immm", "property": "electric field gradients and quadrupole couplings", "method": {"name": "r²SCAN", "program": "dft", "known_error": "These runs use the DFT code's usual PAW data, as the ground state did."}, "notes": ["The gradients are for atoms at rest. Vzz is the tensor's principal value of largest size. A coupling is the size of eQVzz/h, for the isotope's tabulated quadrupole moment Q (Stone, IAEA, INDC(NDS)-0833, 2021). A site's number counts its element's sites in the structure's order.", "Spin–orbit coupling is left out, which can move the gradients at and beside Ir. In our tests it moved some heavy elements' by next to nothing, and Bi's in Bi₂Se₃ by over half.", "The gradient at Ir depends on how its open d shell is filled, which spin–orbit coupling, left out here, can change. In our tests on four salts of Fe with nearly degenerate d orbitals, the splittings were mostly 1.6 to 3 times too large.", "The remaining notes are on the crystal's structure and ground state.", "The magnetic orders were compared without spin–orbit coupling, which is strong on Ir, and can change which is lowest.", "r²SCAN can choose the wrong magnetic order, or give one to a crystal that really has none."], "caution": "The crystal's structure or ground state is in some doubt; see the notes after the results.", "structure": {"cell": {"a": 3.839, "b": 6.001, "c": 11.876}, "sites": [["Ba", "2a", 0, 0, 0], ["Sr", "4j", 0.5, 0, 0.2857], ["Ir", "2c", 0.5, 0.5, 0], ["O", "2d", 0.5, 0, 0.5], ["O", "8l", 0, 0.2355, 0.3722]], "relaxed_in": "r²SCAN", "starting_structure": "a calculated one, made by putting other elements into a structure from the Materials Project or the Crystallography Open Database and relaxing it with the learned potential PET-OMat"}, "values": {"sites": {"Ba": {"Vzz_1e21_V_per_m2": 12.5, "asymmetry": 0.09, "isotope": "137Ba", "quadrupole_coupling_size_MHz": 71.5, "highest_NQR_line_MHz": 35.8}, "Sr": {"Vzz_1e21_V_per_m2": -3.86, "asymmetry": 0.63, "isotope": "87Sr", "quadrupole_coupling_size_MHz": 28.5, "highest_NQR_line_MHz": 4.59}, "Ir": {"Vzz_1e21_V_per_m2": 17.4, "asymmetry": 0.16, "Vzz_axis": "along a (towards a neighbouring O)", "isotope": "191Ir", "quadrupole_coupling_size_MHz": 343, "highest_NQR_line_MHz": 172}, "O1": {"Vzz_1e21_V_per_m2": 11.1, "asymmetry": 0.07, "isotope": "17O", "quadrupole_coupling_size_MHz": 6.84, "highest_NQR_line_MHz": 2.05}, "O2": {"Vzz_1e21_V_per_m2": 9.14, "asymmetry": 0.2, "isotope": "17O", "quadrupole_coupling_size_MHz": 5.66, "highest_NQR_line_MHz": 1.68}}}, "ground_state": {"method": "r²SCAN", "program": "dft", "energy_above_hull_meV_per_atom": 6, "magnetic_order": "antiferromagnetic"}, "notes_on_the_results": {"notes": ["By Löwdin's projections in the DFT code, Ir's d orbitals hold 7.05 electrons, and dxy + dx²−y² − (dxz + dyz)/2 − dz² is +0.37, with z along the axis of Vzz. These counts move charge from anions to cations, so they compare only between sites with like neighbours, and to about 0.03 electron. A positive imbalance makes Vzz more positive, but uneven p orbitals, which aren't counted, often outweigh it.", "The gradient at Ir is less sure than the known error says.", "The gradients are those of the magnetic state, whose order, uneven filling of the orbitals or slight distortion can give a site a gradient or an asymmetry that the structure's symmetry forbids. Where it makes a site's atoms differ, the largest is given. Vzz runs from −3.86 to −3.53 at Sr and from +9.9 to +11.1 at O1. An NQR line leaves out the hyperfine field of that order, which would split it.", "The remaining notes are on the crystal's structure and ground state.", "In its magnetic order, a distortion shifts atoms by up to 0.01 Å, which is averaged out in the structure that is given.", "Without a U, the gap in r²SCAN of a compound with moments on an open d shell can be several times too narrow."]}, "run_times": {"this_property": ["r²SCAN single point with electric field gradients (36 atoms, 80 k-points, spin-polarised): 60 s on 16 vCPUs (Intel Xeon).", "r²SCAN single point (36 atoms, 80 k-points, spin-polarised): 85 s on 16 vCPUs (AMD EPYC).", "Together these used 39 vCPU-minutes."]}}